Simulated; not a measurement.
{"formula": "Ti6Sn2C", "space_group": "P-3m1", "property": "electric field gradients and quadrupole couplings", "method": {"name": "r²SCAN", "program": "dft", "known_error": "In our tests on 74 crystals, none a known magnet or with a U, 83 quadrupole couplings lay typically 10% from the measured ones, but small ones can be far off, and in four salts with nearly degenerate d orbitals Fe's Mössbauer splittings were mostly 1.6 to 3 times too large."}, "notes": ["The gradients are for atoms at rest. Vzz is the tensor's principal value of largest size. A coupling is the size of eQVzz/h, for the isotope's tabulated quadrupole moment Q (Stone, IAEA, INDC(NDS)-0833, 2021).", "Spin–orbit coupling is left out, which can move the gradients at and beside Sn. In our tests it moved some heavy elements' by next to nothing, and Bi's in Bi₂Se₃ by over half.", "The gradients are those of the magnetic state, whose order, uneven filling of the orbitals or slight distortion can give a site a gradient or an asymmetry that the structure's symmetry forbids. Where it makes a site's atoms differ, the largest is given. An NQR line leaves out the hyperfine field of that order, which would split it."], "caution": "Some of these results are doubtful; see the notes after them.", "values": {"sites": {"Ti": {"Vzz_1e21_V_per_m2": -5.43, "asymmetry": 0.82, "Vzz_axis": "at 15° to its shortest bond (to C)", "isotope": "49Ti", "quadrupole_coupling_size_MHz": 32.4, "highest_NQR_line_MHz": 6.45}, "Sn": {"Vzz_1e21_V_per_m2": 0.58, "asymmetry": 0.0}, "C": {"Vzz_1e21_V_per_m2": -0.18, "asymmetry": 0.0}}}, "structure": {"cell": {"a": 5.928, "c": 4.868}, "sites": [["Ti", "6i", 0.1647, 0.8353, 0.2561], ["Sn", "2d", "1/3", "2/3", 0.7549], ["C", "1a", 0, 0, 0]], "relaxed_in": "r²SCAN", "starting_structure": "a guess, made by putting other elements into another crystal's structure, and relaxing or resizing it with learned potentials"}, "ground_state": {"method": "r²SCAN", "program": "dft", "energy_above_hull_meV_per_atom": 7, "magnetic_order": "antiferromagnetic", "kind_of_order_is_decided_in_this_method": false}, "notes_on_the_results": {"notes": ["At Sn and C, a coarser mesh of k-points may change the gradient by up to a quarter, or by 0.04 × 10²¹ V/m² where it is small.", "Where the asymmetry is near 1, Vzz's sign and axis say little.", "The remaining notes are on the crystal's structure and ground state.", "Learned potentials relaxed some other structures of this formula and put them higher, and DFT didn't calculate them, so one may still be lower.", "The magnetic order is undecided, since the lowest states are too close to rank with confidence. DFT often gives a metal weak moments that the real one lacks, so this one's may not be real."]}, "run_times": {"this_property": ["r²SCAN single point with electric field gradients, 2 runs (9 atoms, spin-polarised): 86 s (1,440 k-points) and 1.8 min (3,264 k-points) on 16 vCPUs (AMD EPYC)."]}}